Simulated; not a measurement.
{"formula": "NaTlAg2Cl6", "space_group": "R3", "property": "band gap", "method": {"name": "HSE06, without phonons or spin–orbit coupling, but for the values that name the coupling", "program": "dft", "known_error": "In our tests on 80 compounds of Cu or Ag, HSE06 missed the measured gap by 0.35 eV on average, and was usually too narrow."}, "notes": ["The change that spin–orbit coupling makes to the gap is from HSE06 made self-consistent with it.", "In our tests on five halides of Tl or Pb, HSE06's gap with the coupling was 0.4 to 1.0 eV narrower than the measured one."], "structure": {"cell": {"a": 6.808, "c": 18.17}, "sites": [["Na", "3a", 0, 0, 0], ["Tl", "3a", 0, 0, 0.4929], ["Ag", "3a", 0, 0, 0.2913], ["Ag", "3a", 0, 0, 0.7999], ["Cl", "9b", 0.0019, 0.6987, 0.403], ["Cl", "9b", 0.0243, 0.3362, 0.5681]], "relaxed_in": "r²SCAN+rVV10", "starting_structure": "a calculated one from the Alexandria database"}, "values": {"band_gap_eV": 2.06, "gap_type": "direct", "valence_top_at": "Γ", "conduction_bottom_at": "Γ", "least_direct_gap_eV": 2.06, "band_gap_with_spin_orbit_eV": 2.04, "least_direct_gap_with_spin_orbit_eV": 2.04}, "ground_state": {"method": "r²SCAN+rVV10", "program": "dft", "energy_above_hull_meV_per_atom": 8, "band_gap_eV": 1.1, "band_gap_with_spin_orbit_eV": 1.06, "magnetic_order": "none"}, "run_times": {"this_property": ["HSE06 single point, 2 runs (10 atoms): 10 s (16 k-points) and 23 s (4×4×4 k-mesh) on 16 vCPUs (Intel Xeon).", "HSE06+SOC single point (10 atoms, 16 k-points): 83 s on 16 vCPUs (Intel Xeon).", "Together these used 31 vCPU-minutes."]}}